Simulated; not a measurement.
{"formula": "Ca2AuZn3Al4", "space_group": "P-4m2", "property": "optical response and colour of a metal", "method": {"name": "r²SCAN", "program": "dft", "known_error": "In our tests on 21 metals, its reflectance near 633 nm missed the measured one by 4 percentage points in the median, but by 19 to 28 in copper, TiN and AuAl₂, and in an earlier test by 38 in VN."}, "notes": ["The spectrum is that of independent particles, without local fields or spin–orbit coupling. The free electrons' damping isn't calculated, but taken as 0.1 eV. The transitions between bands are smeared by 0.1 eV, and their lifetimes, which would smooth peaks and dips, are left out.", "A reflectance is a flat surface's at normal incidence, and the colour is that of its mirror reflection in daylight. They and ε are means over polarisations. The film is free-standing and has that mean ε, and the sunlight is AM1.5G. The sphere is far smaller than the wavelength, and a value for a range is a mean over photon energy. The dip is the lowest clear local minimum from 390 to 750 nm, and its place is only rough.", "The lowest plasmon is taken as the first energy at which ε₁ rises through zero with an ε₂ under 2, or under 5 if that zero is sharp. The strongest peak of energy loss can lie far higher. Over 8 eV ε₁ often grazes zero, so the plasmon can be many eV wide, and another zero could have counted. Its energy hasn't been tested against measurement."], "values": {"unscreened_plasma_energy_of_free_electrons_eV": 5.99, "least_unscreened_plasma_energy_over_polarisations_eV": 5.55, "polarisation_of_plasmon_and_onset": "across c", "lowest_plasmon_eV": 12.84, "interband_onset_eV": null, "reflectance_percent": {"450 nm": 53, "550 nm": 56, "633 nm": 52, "650 nm": 52}, "permittivity_at_633_nm": {"ε1": -2.1, "ε2": 18}, "dip_in_reflectance": {"wavelength_nm": 630, "reflectance_percent": 52}, "interband_ε2": {"0.5 eV": 61, "0.75 eV": 32, "1 eV": 20, "1.25 eV": 14, "1.5 eV": 14, "2 eV": 18, "3 eV": 15, "5 eV": 4.8}, "plasmonic_quality_−ε1/ε2_at_633_nm": 0.12, "colour_CIELAB": {"L*": 79, "a*": -3, "b*": 1, "C*": 3}, "sunlight_absorbed_by_an_opaque_piece_percent": 34, "daylight_through_a_10_nm_film_percent": 25, "width_of_hyperbolic_range_eV": 0.0, "absorption_of_a_small_sphere_in_water_um2_per_um3": {"400 to 700 nm": 17, "700 to 1350 nm": 6.2}, "mean_interband_ε2_from_800_to_2500_nm": 25}, "structure": {"cell": {"a": 4.201, "c": 10.984}, "sites": [["Ca", "2g", 0, 0.5, 0.2496], ["Au", "1a", 0, 0, 0], ["Zn", "1b", 0.5, 0.5, 0], ["Zn", "2g", 0, 0.5, 0.6385], ["Al", "1c", 0.5, 0.5, 0.5], ["Al", "1d", 0, 0, 0.5], ["Al", "2g", 0, 0.5, 0.8662]], "relaxed_in": "r²SCAN", "starting_structure": "a calculated one from the Alexandria database"}, "ground_state": {"method": "r²SCAN", "program": "dft", "energy_above_hull_meV_per_atom": 54, "magnetic_order": "none"}, "notes_on_the_results": {"notes": ["The free electrons' plasma energy is 5.99 eV (6.2 across c and 5.5 along c). The plasmon is given for light polarised across c, where the crystal conducts best. With the transitions between bands, the lowest plasmon lies at 12.84 eV, where that polarisation's ε₁ rises through zero and ε₂, with the free electrons' part, is 0.57.", "Up to 8 eV, the mean ε₂ of the transitions between bands has a local peak of 18 at 2.1 eV. For light polarised across c, the ε₂ of the transitions between bands is already over 1 at 0.3 eV, the lowest energy that is looked at, so no onset is given. A clear window, in which it stays under 1 just above the plasmon, is looked for only where the plasmon lies under 5 eV.", "At 633 nm, by axis, ε is −2.9 + 23i across c and −0.56 + 7.8i along c. Depending on the polarisation, it reflects 58% across c and 40% along c, a contrast of 19 points by the unrounded values.", "Between 0.5 and 5 eV, a small sphere of it in water absorbs with its most prominent peak at 1.84 eV, where its cross-section for each volume is 16 μm² per μm³ and ε is −4.0 + 6.9i for the polarisation that absorbs most. By 5 eV that cross-section has risen further, to 109. The sphere's plasmon needs ε₁ near −3.5 and a small ε₂.", "From 1.99 eV to 3.07 eV, ε₁ is negative for one polarisation and positive for another. But to count as hyperbolic it has to be larger in size than ε₂ in both, and no such range is 0.05 eV wide. Within that stretch it comes nearest at 2.12 eV, where ε is −6.5 + 22i across c and 2.3 + 11i along c."]}, "run_times": {"this_property": ["r²SCAN single point with independent-particle optics (10 atoms, 300 k-points, 75-point k-mesh for the optics, 113 bands, k·p interpolation between the k-points): 63 s on 4 vCPUs (AMD EPYC)."]}}